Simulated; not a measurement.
{"formula": "Mn2As", "space_group": "P4/nmm", "property": "plasma frequency and Fermi velocity", "method": {"name": "r²SCAN", "program": "The DFT code and BoltzTraP2 26.3.1", "known_error": "In our tests on 28 metals, its plasma frequencies missed the measured ones by 13% in the median and were mostly too high, most of all in the magnets Fe and FeSn, at 1.7 and 2.6 times the measured."}, "notes": ["BoltzTraP2 interpolated the bands from 126 irreducible k-points. The sums over the Fermi surface are at 300 K, without spin–orbit coupling. The plasma frequency is Drude's, unscreened. All electrons are taken to have one mean free path λ, which isn't calculated. Correlations that make electrons heavier are left out.", "These are the figures of the magnetic order that is given, and can change much with that order.", "The remaining notes are on the crystal's structure and ground state.", "r²SCAN can give a metal moments that are too large, or that the real one lacks, and can choose the wrong order.", "r²SCAN's large moments on Mn made several metals' volumes over 5% too large in our tests."], "caution": "The crystal's structure or ground state is in some doubt; see the notes after the results.", "structure": {"origin_choice": 2, "cell": {"a": 3.868, "c": 6.293}, "sites": [["Mn", "2a", 0.75, 0.25, 0], ["Mn", "2c", 0.25, 0.25, 0.328], ["As", "2c", 0.25, 0.25, 0.7322]], "relaxed_in": "r²SCAN", "starting_structure": "a measured one from the Crystallography Open Database"}, "values": {"plasma_frequency_eV": 2.96, "rms_fermi_velocity_1e5_m_per_s": 3.49, "resistivity_times_mean_free_path_1e-16_ohm_m2": 20.8, "lowest_plasma_frequency_eV": 1.63, "highest_plasma_frequency_eV": 3.43, "resistivity_times_mean_free_path_along_best_axis_1e-16_ohm_m2": 16.1, "resistivity_times_mean_free_path_along_worst_axis_1e-16_ohm_m2": 50.9}, "ground_state": {"method": "r²SCAN", "program": "dft", "energy_above_hull_meV_per_atom": 0, "magnetic_order": "antiferromagnetic", "kind_of_order_is_decided_in_this_method": false}, "notes_on_the_results": {"notes": ["The plasma frequency is 3.43 eV in the ab plane and 1.63 along c, with a root mean square of 2.96.", "The resistivity times λ is 16.1 × 10⁻¹⁶ Ω m² in the ab plane and 50.9 along c, with a harmonic mean of 20.8.", "The remaining notes are on the crystal's structure and ground state.", "Its volume ends 6% larger than in the measured structure from which it began, which is beyond the usual error.", "The magnetic order is undecided, since the lowest states are too close to rank with confidence."]}, "run_times": {"this_property": ["r²SCAN single point with band energies, 3 runs (12 atoms, 484 k-points, spin-polarised): from 15 s (bands at 56 k-points) to 95 s (bands at 320 k-points) on 16 vCPUs (AMD EPYC), summing to 2.7 min.", "BoltzTraP2, band interpolation and Boltzmann transport, 2 runs (12 atoms, 10 bands): 3 s (56 irreducible k-points) and 4 s (126 irreducible k-points) on 4 vCPUs (Intel Xeon).", "Together these used 43 vCPU-minutes."]}}